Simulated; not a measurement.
{"material": "amorphous SiO₂/largely crystalline HfO₂ with an oxide layer of 50% Be and 50% Nb, at 10.9×10¹⁴ cations/cm²", "family": "thinner and thicker dipole layers between amorphous silica and largely crystalline hafnia", "design": {"dopant": "Nb", "codopant": "Be", "share": 50, "cations": 12}, "added_cations_1e14_per_cm2": {"Be": 5.44, "Nb": 5.44}, "method": "Learned potentials made this structure. NEP89 quenched the two films, and PET-MAD relaxed them, and then, with every mass set to 25 u, melted the middle of the stack at 5000 K, held it at 3200 K for 4.5 ps, cooled it to 1400 K in 9 ps and then to 100 K, and relaxed it. r²SCAN at 500 eV (PAW, Γ point, dipole correction) then relaxed it for up to 12 steps, towards 0.12 eV/Å. Atoms tagged 0 stayed where the potentials put them, and those tagged 2 moved as one body. The undoped stacks' and crystalline oxides' values were calculated beforehand in the DFT code, with the same PAW files. A threshold shift is the vacuum step of a blank, which is the same stack with a layer of HfO₂, less this stack's. The blank's layer has as many cations as this one. What HSE06 adds to the blank is taken from a blank with eight. No cell was tested for whether bonds still join the silica to the hafnia.", "check_against_measurements": "At this dose the method failed its check. With La, Al and Y, mean shifts from the blank were 0.37 V off, where predicting no shift gives 0.29, though the three came out in the measured order. From the stack with no layer, which wasn't the check's zero, they were 0.20 V off. The measured values were interpolated or scaled from other doses, and the other elements and quantities are unchecked at this one. No measured shift was compared for Be. No measured shift was compared for Nb.", "limits": "There is no silicon channel, gate metal or fixed charge, and the layer was put at the interface by hand. The potentials have no explicit long-range electrostatics. PET-MAD's energies favour large dipoles more than r²SCAN's do, so it probably exaggerates differences between layers. The slab's free faces can set its gap. The melt's height is fixed by an assumed volume for each oxide, which the added thickness mostly repeats.", "note": "This is one small glass. Its step scatters from glass to glass by 0.6 to 1.2 V, depending on the layer, so only the mean of many is a prediction. A state's shares are as the DFT code divides it among the atoms, and another division would give other shares.", "zero_of_the_shifts": "The blank only adds HfO₂ to HfO₂, which should shift nothing, yet its vacuum step lies 0.41 ± 0.05 V from that of the stack with no layer, for an unknown cause. So the zero of these shifts is unsure by about that much, and those from the blank were mostly more negative than the measured ones. This layer's mean shift is negative from the blank and positive from the stack with no layer, so the calculation doesn't show which way it moves a threshold.", "threshold_shift_of_all_cells_V": {"mean": -0.128, "standard_error": 0.07, "cells": 126, "mean_from_the_stack_with_no_layer": 0.292}, "r2SCAN": {"vacuum_step_hafnia_less_silica_eV": -1.995, "slab_gap_eV": 2.921, "highest_filled_state_shares": {"O": 0.94, "Si": 0.03, "Hf": 0.0, "Be": 0.02, "Nb": 0.0}, "lowest_empty_state_shares": {"O": 0.33, "Si": 0.0, "Hf": 0.06, "Be": 0.0, "Nb": 0.61}, "threshold_shift_V": 0.24, "largest_force_left_eV_per_angstrom": 0.46, "dopants": {"Be": {"effective_coordination_number": 3.28, "oxygen_bond_angstrom": 1.574, "share_of_its_oxygens_on_Si": 0.47, "share_of_its_oxygens_on_Hf": 0.37}, "Nb": {"effective_coordination_number": 4.49, "oxygen_bond_angstrom": 1.912, "share_of_its_oxygens_on_Si": 0.23, "share_of_its_oxygens_on_Hf": 0.5}}, "Si_O_Si_bridges": 40, "oxygens_on_one_Si": 16, "O_O_bonds": 0}, "structure_from_the_learned_potentials": {"cell_angstrom": [10.5, 10.5, 30.0], "elements": "O O O O O O O O O Si O O Si Si O Si Si Si O O O O O O O Si O O O O O Si O O O O O O O O O O Si Si Si O Si O O O Si O O O Si Si O O Si Si Si O Si O Si Si O O Si O Si Si O Hf O O Hf Hf Hf O O Hf Hf O O O O Hf O O O O Hf Hf Hf Hf Hf O O O O Hf Hf O O O Hf O Hf O O O Hf Hf O O Hf O O Hf O Hf O O O Hf Hf O O O O O O Hf O O O O O O O O O O Be O Nb Be O O O Nb O Nb O O O O O Nb O Nb O O Be Be O O O O O O Be O O Be Nb", "tags": "011011101101010001010010001001110010000111001101111111010001000001001111211122121221111211221111112221122222122211212222221212211111221222121111111111111111111111111111111111111", "positions_angstrom": [[2.528, 2.356, 7.954], [5.195, 9.077, 10.498], [9.453, 0.79, 10.566], [9.384, 2.866, 5.681], [2.907, 2.432, 12.523], [3.784, 3.772, 14.459], [0.185, 1.011, 12.855], [5.701, 1.542, 8.339], [4.03, 2.293, 10.218], [1.642, 7.922, 10.111], [9.777, 0.232, 5.95], [0.75, 6.84, 10.964], [1.121, 2.605, 8.728], [9.475, 1.598, 12.011], [4.651, 5.591, 5.411], [5.046, 5.304, 8.565], [5.757, 1.38, 6.726], [9.79, 9.806, 10.002], [10.267, 6.33, 7.766], [9.5, 3.282, 11.814], [6.161, 8.542, 8.068], [0.676, 4.146, 8.571], [4.402, 9.124, 13.102], [8.3, 8.687, 6.399], [2.06, 7.514, 8.552], [2.782, 2.344, 6.335], [3.12, 0.134, 11.325], [6.246, 7.569, 5.626], [6.214, 5.723, 7.534], [9.03, 8.735, 11.01], [0.851, 9.342, 10.072], [8.615, 4.622, 11.423], [2.756, 3.814, 5.647], [6.211, 10.37, 6.252], [6.61, 1.873, 10.673], [10.495, 1.789, 7.886], [9.468, 9.701, 8.405], [2.093, 6.323, 6.242], [4.251, 1.66, 6.113], [7.115, 7.255, 10.161], [1.447, 2.094, 10.252], [6.98, 8.138, 12.661], [6.706, 8.83, 6.572], [8.045, 3.649, 6.267], [3.925, 9.245, 11.518], [6.93, 4.498, 14.547], [3.29, 5.213, 6.23], [8.025, 1.312, 12.816], [8.837, 6.286, 12.043], [4.754, 6.659, 9.41], [2.821, 1.704, 11.056], [5.632, 4.046, 9.371], [1.668, 10.312, 14.784], [7.123, 4.395, 11.869], [1.117, 7.121, 7.28], [7.78, 3.818, 15.699], [1.428, 1.684, 5.686], [7.371, 4.934, 5.439], [9.78, 4.975, 8.533], [4.142, 2.447, 13.611], [6.162, 5.963, 5.928], [6.855, 2.518, 6.291], [9.676, 9.382, 6.834], [8.59, 4.231, 7.707], [10.389, 1.69, 6.254], [5.782, 7.915, 9.508], [3.717, 4.89, 7.76], [0.492, 8.458, 6.589], [7.912, 7.65, 11.496], [9.095, 5.068, 9.964], [5.534, 2.444, 9.665], [5.815, 4.164, 18.082], [3.584, 9.188, 24.589], [1.943, 4.21, 14.846], [9.762, 2.184, 18.08], [5.949, 5.685, 18.594], [1.835, 2.787, 24.159], [1.836, 8.036, 24.156], [10.268, 4.236, 19.338], [7.087, 6.747, 24.525], [3.509, 2.972, 20.393], [3.584, 5.372, 23.058], [5.336, 8.035, 24.157], [8.31, 2.336, 15.329], [7.661, 7.752, 16.774], [4.317, 3.817, 17.64], [7.14, 8.053, 20.12], [0.089, 0.122, 23.058], [9.039, 5.715, 18.74], [7.064, 0.895, 20.991], [0.083, 3.938, 24.582], [5.334, 9.502, 22.769], [1.898, 1.784, 20.504], [5.262, 1.702, 20.468], [5.366, 6.997, 20.024], [1.019, 1.606, 17.308], [3.102, 4.505, 19.035], [6.431, 10.002, 14.476], [0.086, 6.748, 24.525], [3.587, 1.498, 24.531], [1.836, 4.251, 22.767], [7.272, 9.095, 18.247], [3.761, 9.783, 18.983], [8.838, 9.506, 22.765], [1.838, 1.525, 22.577], [8.839, 6.777, 22.571], [8.835, 2.785, 24.152], [0.086, 9.19, 24.583], [8.925, 1.593, 20.509], [7.083, 3.936, 24.578], [5.332, 1.523, 22.571], [7.087, 1.496, 24.522], [8.889, 6.89, 20.349], [2.019, 7.082, 20.416], [5.335, 6.774, 22.573], [5.284, 0.557, 18.895], [5.334, 2.786, 24.152], [8.835, 4.255, 22.764], [8.841, 1.526, 22.569], [0.085, 5.371, 23.057], [1.838, 6.773, 22.573], [7.086, 0.12, 23.056], [10.388, 5.48, 20.979], [3.586, 3.939, 24.584], [3.077, 7.951, 15.753], [7.084, 5.372, 23.056], [3.586, 0.121, 23.062], [0.213, 8.084, 20.645], [8.672, 0.081, 19.155], [5.333, 8.509, 18.476], [3.568, 5.622, 20.801], [1.594, 3.121, 18.644], [1.838, 9.5, 22.765], [8.837, 8.038, 24.153], [8.442, 3.446, 20.022], [3.585, 6.746, 24.528], [0.086, 1.497, 24.528], [5.333, 4.253, 22.762], [3.694, 8.254, 20.462], [7.086, 9.188, 24.582], [6.028, 3.4, 19.564], [1.794, 8.464, 18.654], [7.113, 5.602, 20.929], [9.043, 4.82, 16.067], [5.995, 8.999, 13.386], [2.192, 5.264, 16.452], [0.162, 6.998, 12.826], [9.022, 0.735, 17.712], [3.458, 10.295, 16.897], [4.1, 1.087, 14.476], [3.588, 0.404, 20.884], [7.952, 0.471, 14.896], [0.694, 8.655, 13.148], [3.359, 9.932, 15.103], [5.655, 2.645, 13.04], [9.446, 10.068, 14.582], [3.545, 6.557, 18.426], [0.191, 2.782, 20.78], [7.802, 0.146, 16.856], [9.127, 6.728, 16.213], [9.228, 8.289, 18.723], [2.24, 7.03, 17.108], [1.114, 5.606, 13.632], [10.464, 10.367, 17.405], [6.742, 1.899, 12.131], [6.5, 4.036, 13.198], [1.208, 2.611, 15.646], [1.92, 0.526, 18.914], [6.934, 3.665, 17.078], [0.344, 7.237, 16.736], [1.371, 5.656, 19.014], [0.135, 0.232, 20.804], [0.35, 10.239, 13.753], [9.359, 7.093, 14.452], [2.936, 8.064, 11.062], [7.202, 4.284, 20.162], [0.096, 9.493, 19.213]]}, "structure_after_r2SCAN": {"cell_angstrom": [10.5, 10.5, 30.0], "elements": "O O O O O O O O O Si O O Si Si O Si Si Si O O O O O O O Si O O O O O Si O O O O O O O O O O Si Si Si O Si O O O Si O O O Si Si O O Si Si Si O Si O Si Si O O Si O Si Si O Hf O O Hf Hf Hf O O Hf Hf O O O O Hf O O O O Hf Hf Hf Hf Hf O O O O Hf Hf O O O Hf O Hf O O O Hf Hf O O Hf O O Hf O Hf O O O Hf Hf O O O O O O Hf O O O O O O O O O O Be O Nb Be O O O Nb O Nb O O O O O Nb O Nb O O Be Be O O O O O O Be O O Be Nb", "tags": "011011101101010001010010001001110010000111001101111111010001000001001111211122121221111211221111112221122222122211212222221212211111221222121111111111111111111111111111111111111", "positions_angstrom": [[2.528, 2.356, 7.954], [5.23, 9.141, 10.46], [9.564, 0.878, 10.518], [9.384, 2.866, 5.681], [3.061, 2.66, 12.431], [3.981, 4.134, 14.274], [0.439, 1.207, 12.727], [5.701, 1.542, 8.339], [4.058, 2.29, 10.138], [1.687, 8.005, 10.089], [9.777, 0.232, 5.95], [0.757, 6.978, 10.949], [1.121, 2.605, 8.728], [9.719, 1.783, 11.9], [4.651, 5.591, 5.411], [5.046, 5.304, 8.565], [5.757, 1.38, 6.726], [9.863, 9.878, 9.974], [10.267, 6.33, 7.766], [9.821, 3.463, 11.695], [6.161, 8.542, 8.068], [0.676, 4.146, 8.571], [4.542, 9.321, 13.05], [8.3, 8.687, 6.399], [2.06, 7.514, 8.552], [2.782, 2.344, 6.335], [3.148, 0.238, 11.378], [6.246, 7.569, 5.626], [6.214, 5.723, 7.534], [9.134, 8.809, 11.036], [0.929, 9.444, 10.006], [8.831, 4.744, 11.425], [2.756, 3.814, 5.647], [6.211, 10.37, 6.252], [6.673, 1.972, 10.651], [10.495, 1.789, 7.886], [9.468, 9.701, 8.405], [2.093, 6.323, 6.242], [4.251, 1.66, 6.113], [7.161, 7.332, 10.18], [1.477, 2.15, 10.257], [7.072, 8.259, 12.665], [6.706, 8.83, 6.572], [8.045, 3.649, 6.267], [3.981, 9.36, 11.484], [7.16, 4.861, 14.497], [3.29, 5.213, 6.23], [8.256, 1.632, 12.698], [8.886, 6.364, 12.069], [4.794, 6.66, 9.44], [2.867, 1.802, 11.05], [5.647, 4.077, 9.391], [1.849, 10.591, 14.723], [7.401, 4.237, 11.903], [1.117, 7.121, 7.28], [8.105, 4.161, 15.569], [1.428, 1.684, 5.686], [7.371, 4.934, 5.439], [9.78, 4.975, 8.533], [4.294, 2.746, 13.503], [6.162, 5.963, 5.928], [6.855, 2.518, 6.291], [9.676, 9.382, 6.834], [8.59, 4.231, 7.707], [10.389, 1.69, 6.254], [5.805, 7.935, 9.512], [3.717, 4.89, 7.76], [0.492, 8.458, 6.589], [7.98, 7.74, 11.493], [9.085, 5.209, 9.934], [5.57, 2.466, 9.643], [6.128, 4.552, 17.854], [3.885, 9.712, 24.303], [2.184, 4.638, 14.732], [10.01, 2.602, 17.891], [6.239, 6.083, 18.34], [2.136, 3.312, 23.873], [2.137, 8.561, 23.87], [10.565, 4.721, 19.061], [7.388, 7.272, 24.239], [3.81, 3.433, 20.065], [3.885, 5.897, 22.772], [5.636, 8.56, 23.871], [8.613, 2.695, 15.131], [7.847, 8.14, 16.636], [4.65, 4.182, 17.377], [7.424, 8.538, 19.892], [0.39, 0.647, 22.772], [9.343, 6.233, 18.406], [7.376, 1.401, 20.721], [0.384, 4.462, 24.296], [5.635, 10.027, 22.483], [2.198, 2.267, 20.199], [5.565, 2.144, 20.189], [5.647, 7.43, 19.766], [1.234, 2.04, 17.058], [3.4, 4.958, 18.702], [6.614, 10.326, 14.314], [0.387, 7.273, 24.239], [3.887, 2.022, 24.245], [2.137, 4.776, 22.481], [7.492, 9.592, 18.03], [4.072, 10.195, 18.739], [9.138, 10.031, 22.479], [2.138, 2.05, 22.291], [9.139, 7.302, 22.285], [9.136, 3.31, 23.866], [0.387, 9.714, 24.297], [9.225, 2.104, 20.206], [7.383, 4.46, 24.292], [5.633, 2.048, 22.285], [7.387, 2.021, 24.236], [9.171, 7.398, 20.072], [2.327, 7.546, 20.154], [5.636, 7.299, 22.287], [5.66, 0.917, 18.662], [5.634, 3.311, 23.866], [9.136, 4.779, 22.478], [9.142, 2.051, 22.283], [0.386, 5.896, 22.771], [2.139, 7.298, 22.287], [7.386, 0.644, 22.77], [10.639, 5.977, 20.69], [3.886, 4.463, 24.298], [3.295, 8.211, 15.45], [7.385, 5.896, 22.77], [3.886, 0.645, 22.776], [0.488, 8.575, 20.376], [8.966, 0.515, 18.94], [5.604, 8.89, 18.245], [3.864, 6.086, 20.536], [1.861, 3.584, 18.351], [2.139, 10.025, 22.479], [9.138, 8.563, 23.867], [8.741, 3.971, 19.75], [3.886, 7.271, 24.242], [0.386, 2.021, 24.242], [5.634, 4.777, 22.476], [3.985, 8.72, 20.236], [7.387, 9.712, 24.296], [6.32, 3.849, 19.366], [2.076, 8.907, 18.41], [7.413, 6.097, 20.647], [9.347, 5.178, 15.938], [6.152, 9.24, 13.317], [2.522, 5.595, 16.393], [0.224, 7.294, 12.815], [9.269, 1.148, 17.482], [3.82, 10.482, 16.694], [4.238, 1.411, 14.397], [3.874, 0.892, 20.6], [8.142, 0.83, 14.657], [0.857, 8.924, 13.076], [3.57, 10.207, 14.9], [5.834, 2.914, 13.038], [9.607, 10.362, 14.446], [3.835, 7.02, 18.222], [0.498, 3.284, 20.503], [8.028, 0.588, 16.656], [9.336, 7.097, 16.244], [9.505, 8.757, 18.43], [2.494, 7.441, 16.888], [1.287, 5.972, 13.564], [10.692, 10.808, 17.144], [7.017, 2.459, 11.986], [6.655, 4.258, 13.247], [1.401, 3.019, 15.388], [2.217, 0.978, 18.606], [7.3, 3.968, 16.968], [0.631, 7.624, 16.533], [1.663, 6.119, 18.791], [0.446, 0.737, 20.512], [0.553, 10.483, 13.677], [9.498, 7.409, 14.428], [2.98, 8.175, 11.05], [7.488, 4.776, 19.893], [0.381, 9.962, 18.952]]}, "run_times": ["melt and quench of 2 cells with the learned potential PET-MAD, 64 runs (177 atoms): 2,100 to 5,420 s each on 4 vCPUs (AMD EPYC, Intel Xeon).", "r²SCAN relaxation, 127 runs (177 atoms): 115 to 738 s each on 16 vCPUs (AMD EPYC, Intel Xeon).", "HSE06 single point, 4 runs (177 atoms): 435 to 541 s each on 16 vCPUs (AMD EPYC)."]}